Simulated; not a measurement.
{"formula": "NaF", "space_group": "Fm-3m", "property": "relaxed structure and ground state", "method": {"name": "rev-vdW-DF2", "program": "VASP 6.6.1", "in_general": "The crystal is relaxed with density functional theory in VASP, a plane-wave PAW code, using rev-vdW-DF2, a nonlocal van der Waals functional, with spin. DFT starts from a learned potential's guess (PET-MAD or PET-OMat) where that lies near the starting structure, and from the starting structure too where the guess goes far. A few collinear magnetic orders are tried wherever a moment survives, and the relaxation keeps the starting symmetry unless such an order lowers it. All this is at 0 K, for perfectly ordered crystals, without zero-point energy, spin–orbit coupling or a Hubbard U. VASP gives the energies, forces and stresses, and our own optimiser moves the atoms and the cell, with the stress corrected for the finite cutoff."}, "values": {"volume_Å3_per_atom": 12.57, "density_g_per_cm3": 2.77, "formation_energy_eV_per_atom": -2.835, "band_gap_eV": 6.23, "least_direct_gap_eV": 6.23, "magnetic_order": "none"}, "structure": {"cell": {"a": 4.65}, "sites": [["Na", "4a", 0, 0, 0], ["F", "4b", 0.5, 0.5, 0.5]], "relaxed_in": "rev-vdW-DF2", "starting_structure": "a measured one from the Crystallography Open Database", "before_relaxation": {"space_group": "Fm-3m", "cell": {"a": 4.634}, "sites": [["Na", "4a", 0, 0, 0], ["F", "4b", 0.5, 0.5, 0.5]]}}, "measured": ["Measured at 303 K: a = 4.634 Å (Deshpande, Acta Crystallographica, 1961; COD 9007457). The relaxed volume is 1.0% larger."], "notes_on_the_results": {"notes": ["Relaxed NaF: space group Fm-3m, 2 atoms in the primitive cell, 12.57 Å³ per atom, 2.77 g/cm³", "Neighbours: Na has 6 F at 2.33 Å [NaF₆ octahedron]. F has 6 Na at 2.33 Å. The shortest Na–Na distance is 3.29 Å.", "Formation energy: −2.835 eV per atom, from bcc Na (space group Im-3m) and F₂ molecules.", "Magnetism: no moments survive from a start with parallel spins.", "Band gap (rev-vdW-DF2): 6.23 eV, direct, at Γ."]}, "run_times": {"this_calculation": ["VASP, rev-vdW-DF2 single point, 2 runs (2 atoms): 9 s (6×6×6 k-mesh, spin-polarised, light settings) and 10 s (9×9×9 k-mesh) on 16 vCPUs.", "The learned potential PET-OMat, finite-difference Hessian to precondition DFT's relaxation (2 atoms): 16 s on 4 vCPUs (AMD EPYC).", "VASP, rev-vdW-DF2 relaxation (2 atoms, 6×6×6 k-mesh, 2 steps): 10 s on 16 vCPUs (AMD EPYC).", "VASP, rev-vdW-DF2 single point with band energies (2 atoms, 7×7×7 k-mesh, bands at 85 k-points): 13 s on 16 vCPUs (AMD EPYC).", "Together these used 12 vCPU-minutes."]}}